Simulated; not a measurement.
{"material": "Ir(111) on ZrO₂(−111) (baddeleyite structure)", "family": "metal films on oxides and halides", "design": {"metal": "Ir(111)", "substrate": "ZrO2(-111)"}, "interface": "Ir(111) on ZrO₂(−111) (baddeleyite structure)", "metal_structure": "fcc", "model": "A clean film on a clean face, at 0 K. It is strained to a common cell with at least six of its atoms to a layer, and never to a smaller one or a multiple of that, even where the two lattices match, so it usually meets the face at many different sites. The work of adhesion is the work to part them, or twice the metal's surface energy if that is less. The contact angle follows from it by the Young–Dupré equation.", "method": "r²SCAN+rVV10 with PAW at 450 eV, in the DFT code. The learned potential PET-MAD searched for the face's reconstruction and the film's placing, and DFT relaxed the lowest that it found, with the ceramic's lower half held and the film's outer layers rigid. There is no dipole correction. Each material's crystal and surface energy, and an insulator's band edges, were calculated once beforehand, and aren't among this design's timed runs.", "check_against_measurements": {"summary": "The work of adhesion was compared with published wetting, mostly read at second hand (Harding 1970, Ogino 1973, Li 1992, Gladkikh 2015, and others). Nearly all is of liquid drops, whose works were divided by 0.78, the median ratio of the liquids' measured tensions to the calculated surface energies. On 46 pairs, changes were 0.73 J/m² off, against 0.84 for predicting none, but changes of substrate alone were no better than predicting none, and Fe, Co and Ni on silica came out about 1 J/m² too low. So the least change is supported only for a change of metal. A single contact angle, fitted to all pairs, does better, at 0.60. Pairs that reacted in the laboratory were left out, though some are allowed here, such as Ti on MgO. The angle was not scored, and the height and the barrier are unchecked. Three pairs that were found later, on Y₂O₃ and BaTiO₃, were missed by 0.4 to 0.6 J/m², and leave those figures nearly as they are. Only 16 of the listed crystals were compared, so the rest are unchecked, as are films of Sb, Bi and compounds.", "properties": {"work of adhesion": {"bar": "missed, with an error in a change of 0.73 J/m² where at most 0.45 was allowed, and 73% of signs right where 80% were needed", "least_change_taken_as_resolved": "0.8 J/m²"}}, "failed": {"a work of adhesion's change between two substrates": "an error in a change of 0.68 J/m², against a bar of 0.45 and 0.60 for predicting no change"}}, "work_of_adhesion_J_per_m2": 1.45, "work_to_part_J_per_m2": 1.45, "work_to_part_before_sides_relax_J_per_m2": 2.07, "work_to_part_by_PET_MAD_J_per_m2": 0.86, "contact_angle_degrees": 120, "metal_surface_energy_J_per_m2": 2.91, "ceramic_surface_energy_mean_of_both_faces_J_per_m2": 1.38, "first_layer_above_highest_ceramic_atom_angstrom": 1.91, "first_layer_to_nearest_ceramic_atom": {"Ir–O": {"least_angstrom": 1.96, "mean_angstrom": 2.73}, "Ir–Zr": {"least_angstrom": 2.86, "mean_angstrom": 3.26}}, "area_angstrom2": 44.3, "film_principal_strains": [0.0578, -0.0592], "angle_as_laid_between_film_shortest_in_plane_bond_and_face_shortest_repeat_degrees": 21.4, "k_mesh": [4, 4, 1], "electron_barrier_with_HSE06_edges_eV": 2.15, "ceramic_HSE06_gap_on_its_mesh_eV": 5.23, "barrier_range_over_the_middle_atoms_eV": 0.71, "barrier_definition": "The bulk's HSE06 conduction edge, lined up on the electrostatic potential at the slab's middle atoms, less the slab's r²SCAN+rVV10 Fermi level. The range is the span of those atoms' line-ups. That span is between single sites of a thin, relaxed slab, and isn't the mean's error. In 101 test designs the innermost atoms alone moved the mean by at most about 0.25 eV.", "bulk_HSE06_and_r2SCAN_edges_seconds_on_16_CPUs": 103, "structure_relaxed_by_PET_MAD": {"cell_angstrom": [[6.755, 0.0, 0.0], [3.255, 6.566, 0.0], [0.0, 0.0, 28.275]], "elements": ["O", "O", "O", "Zr", "O", "Zr", "Zr", "O", "Zr", "O", "O", "O", "O", "O", "O", "Zr", "O", "Zr", "Zr", "O", "Zr", "O", "O", "O", "O", "O", "O", "Zr", "O", "Zr", "Zr", "O", "Zr", "O", "O", "O", "Ir", "Ir", "Ir", "Ir", "Ir", "Ir", "Ir", "Ir", "Ir", "Ir", "Ir", "Ir", "Ir", "Ir", "Ir", "Ir", "Ir", "Ir", "Ir", "Ir", "Ir", "Ir", "Ir", "Ir", "Ir", "Ir", "Ir", "Ir"], "positions_angstrom": [[1.728, 1.572, 5.5], [4.702, 2.448, 5.938], [3.224, 5.801, 6.017], [6.711, 1.498, 6.373], [6.868, 3.634, 6.358], [4.855, 4.407, 6.643], [8.19, 5.115, 6.913], [6.225, 6.0, 6.698], [3.099, 1.501, 6.938], [2.896, 3.671, 7.44], [5.1, 0.525, 7.634], [1.13, 1.45, 7.989], [5.102, 4.09, 8.623], [7.905, 4.805, 9.0], [3.37, 1.708, 9.226], [3.125, 3.917, 9.546], [3.343, 5.962, 9.634], [4.875, 0.29, 9.808], [1.389, 0.954, 9.969], [6.184, 1.86, 10.14], [6.377, 3.888, 10.249], [6.162, 6.102, 10.532], [1.615, 2.995, 10.82], [4.427, 3.779, 11.176], [8.362, 6.398, 11.816], [1.176, 0.664, 12.169], [6.633, 4.173, 12.375], [6.374, 6.35, 12.679], [3.29, 1.84, 12.943], [8.092, 2.714, 12.945], [4.681, 3.378, 13.191], [2.661, 4.241, 13.429], [9.637, 6.334, 13.441], [6.178, 1.95, 13.513], [4.882, 5.399, 13.922], [7.681, 6.226, 14.225], [7.437, 6.168, 16.193], [5.02, 5.173, 16.07], [9.38, 4.167, 16.172], [6.989, 3.255, 16.188], [7.847, 8.98, 16.243], [12.203, 8.042, 16.186], [9.834, 7.132, 16.229], [8.897, 5.806, 18.37], [6.498, 4.891, 18.317], [4.112, 3.969, 18.368], [8.477, 2.992, 18.405], [9.322, 8.648, 18.443], [6.942, 7.645, 18.39], [11.293, 6.745, 18.392], [10.392, 5.462, 20.561], [7.997, 4.524, 20.561], [5.603, 3.586, 20.561], [3.208, 2.648, 20.561], [10.822, 8.276, 20.561], [8.427, 7.338, 20.561], [6.032, 6.4, 20.561], [7.486, 6.087, 22.775], [5.091, 5.149, 22.775], [9.451, 4.211, 22.775], [7.056, 3.273, 22.775], [7.916, 8.901, 22.775], [12.275, 7.963, 22.775], [9.881, 7.025, 22.775]]}, "structure_relaxed_by_DFT": {"cell_angstrom": [[6.755, 0.0, 0.0], [3.255, 6.566, 0.0], [0.0, 0.0, 28.275]], "elements": ["O", "O", "O", "Zr", "O", "Zr", "Zr", "O", "Zr", "O", "O", "O", "O", "O", "O", "Zr", "O", "Zr", "Zr", "O", "Zr", "O", "O", "O", "O", "O", "O", "Zr", "O", "Zr", "Zr", "O", "Zr", "O", "O", "O", "Ir", "Ir", "Ir", "Ir", "Ir", "Ir", "Ir", "Ir", "Ir", "Ir", "Ir", "Ir", "Ir", "Ir", "Ir", "Ir", "Ir", "Ir", "Ir", "Ir", "Ir", "Ir", "Ir", "Ir", "Ir", "Ir", "Ir", "Ir"], "positions_angstrom": [[1.728, 1.572, 5.5], [4.702, 2.448, 5.938], [3.224, 5.801, 6.017], [6.711, 1.498, 6.373], [6.868, 3.634, 6.358], [4.855, 4.407, 6.643], [8.19, 5.115, 6.913], [6.225, 6.0, 6.698], [3.099, 1.501, 6.938], [2.896, 3.671, 7.44], [5.1, 0.525, 7.634], [1.13, 1.45, 7.989], [5.102, 4.09, 8.623], [7.905, 4.805, 9.0], [3.37, 1.708, 9.226], [3.125, 3.917, 9.546], [3.343, 5.962, 9.634], [4.875, 0.29, 9.808], [1.389, 0.954, 9.969], [6.166, 1.861, 10.144], [6.376, 3.886, 10.254], [6.154, 6.091, 10.505], [1.608, 2.997, 10.814], [4.408, 3.831, 11.191], [8.378, 6.26, 11.758], [1.175, 0.637, 12.138], [6.641, 4.13, 12.383], [6.355, 6.317, 12.639], [3.298, 1.827, 12.781], [8.073, 2.667, 12.96], [4.702, 3.294, 13.193], [2.635, 4.153, 13.7], [9.646, 6.295, 13.384], [6.155, 1.858, 13.372], [4.858, 5.357, 13.84], [7.682, 6.219, 14.121], [7.439, 6.225, 16.066], [5.019, 5.262, 15.973], [9.377, 4.22, 15.929], [6.976, 3.324, 16.056], [7.848, 9.015, 16.093], [12.206, 8.093, 16.018], [9.834, 7.2, 16.09], [8.923, 5.819, 18.192], [6.522, 4.92, 18.178], [4.129, 3.998, 18.201], [8.497, 3.046, 18.222], [9.343, 8.681, 18.288], [6.959, 7.678, 18.237], [11.314, 6.754, 18.225], [10.413, 5.488, 20.404], [8.018, 4.55, 20.404], [5.624, 3.612, 20.404], [3.229, 2.674, 20.404], [10.843, 8.302, 20.404], [8.448, 7.364, 20.404], [6.054, 6.426, 20.404], [7.507, 6.113, 22.618], [5.112, 5.175, 22.618], [9.472, 4.237, 22.618], [7.077, 3.299, 22.618], [7.937, 8.927, 22.618], [12.296, 7.989, 22.618], [9.902, 7.051, 22.618]]}, "run_times": ["search of a film's placings with PET-MAD (64 atoms): 30 s on 16 vCPUs (AMD EPYC).", "r²SCAN+rVV10 relaxation of a slab, 5 runs (28 to 64 atoms): 40 to 417 s each on 16 vCPUs (AMD EPYC, Intel Xeon).", "r²SCAN+rVV10 levels of a slab (64 atoms): 34 s on 16 vCPUs (AMD EPYC)."]}